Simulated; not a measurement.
{"formula": "Ca2CrO4(IO3)2·H2O", "space_group": "P2_1/c", "property": "Bader charges", "method": {"name": "r²SCAN, with Bader's analysis of the density", "program": "our DFT code", "known_error": "In our tests on over 100 crystals, our DFT code's and VASP's mean charges of an element differed by 0.01 e in the median, and by about 0.3 e at most, in perchlorates, where our DFT code's match a calculation with all the electrons."}, "notes": ["Sites are numbered by element in the order of the structure's list, and are given only where an element's atoms differ by 0.05 e or more.", "A Bader charge is not an oxidation state: in a salt it's usually smaller, and in an alloy it also counts how the atoms share the space.", "Our own script averages the atoms' charges, and gives any maximum of the density on a bond between two like atoms of a non-metal or metalloid to those atoms.", "The values leave out spin–orbit coupling.", "The remaining notes are on the crystal's structure and ground state.", "In a chromate or an alkali metal's vanadate, the gap in r²SCAN can be too wide, as four were by 15 to 23% in our tests."], "values": {"mean_charges_e": {"Ca": 1.68, "Cr": 2.18, "H": 0.63, "I": 2.7, "O": -1.11}, "charges_of_unlike_sites_e": {"O1": -1.17, "O2": -1.2, "O3": -1.16, "O4": -1.18, "O5": -1.19, "O6": -1.15, "O7": -0.98, "O8": -0.97, "O9": -1.26, "O10": -0.89, "O11": -1.02}, "mean_basin_volumes_Å3": {"Ca": 11.8, "Cr": 7.2, "H": 1.8, "I": 17.5, "O": 16.0}}, "structure": {"cell": {"a": 10.089, "b": 7.262, "c": 13.987, "beta": 106.86}, "sites": [["Ca", "4e", 0.1018, 0.2414, 0.013], ["Ca", "4e", 0.3004, 0.0871, 0.2955], ["Cr", "4e", 0.4302, 0.2064, 0.5786], ["H", "4e", 0.4024, 0.0163, 0.863], ["H", "4e", 0.4244, 0.0638, 0.7605], ["I", "4e", 0.0521, 0.7043, 0.2727], ["I", "4e", 0.2581, 0.7398, 0.0755], ["O", "4e", 0.0477, 0.1935, 0.8431], ["O", "4e", 0.0937, 0.187, 0.1763], ["O", "4e", 0.1268, 0.5897, 0.8399], ["O", "4e", 0.1321, 0.5574, 0.0644], ["O", "4e", 0.1329, 0.5918, 0.5057], ["O", "4e", 0.274, 0.7001, 0.7039], ["O", "4e", 0.3209, 0.1572, 0.4694], ["O", "4e", 0.348, 0.1559, 0.1347], ["O", "4e", 0.3991, 0.1176, 0.8167], ["O", "4e", 0.4297, 0.699, 0.432], ["O", "4e", 0.4671, 0.0128, 0.6452]], "relaxed_in": "r²SCAN", "starting_structure": "a calculated one from the Materials Project"}, "ground_state": {"method": "r²SCAN", "program": "our DFT code", "energy_above_hull_meV_per_atom": 3, "magnetic_order": "none"}, "run_times": {"this_property": ["Our DFT code, r²SCAN single point with Bader charges (72 atoms, 50 k-points): 75 s on 16 vCPUs (Intel Xeon)."]}}